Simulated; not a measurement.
{"formula": "YMn3B2", "space_group": "P6/mmm", "property": "orbital make-up of the electronic states", "method": {"name": "r²SCAN, with Löwdin's projections of the states", "program": "our DFT code", "known_error": "In our tests on 61 crystals, our DFT code and VASP agreed within 0.05 eV on a centre and 1 point on a share nine times in ten, but another choice of orbitals often changes a share by 10 to 60% of itself, and typically moves a centre by 0.1 eV, or by 0.3 for an early metal's d and 0.7 for a metal's p."}, "notes": ["Our DFT code projects the states on free atoms' orbitals, made orthogonal by Löwdin's method, and our own script averages over energy, so counts and shares are approximate.", "A shell's centre is the mean energy of the middle 80% of its filled states, over all its element's atoms, and its marks are the means around their 10% and 90% points. Its count includes its share of the bonds, so a formally empty shell has one too.", "Energies are from the Fermi level, and states are counted down to −12 eV, or −17 for Y 4d and B 2p. A shell may have gaps between its marks, so its centre is a mean and needn't be a level. Weight in a distant band can pull a mark far out, and the centre too.", "Densities of states are of both spins, and are converged to about 5%, except beside narrow peaks and in dips. Those at the Fermi level are averaged over about 0.1 eV, so beside a steep edge they take in its tail.", "The rest of the states lies in shells that aren't named, such as most elements' outer s, or in no orbital, as between the atoms. Most metals' empty p shells aren't projected on, so their neighbours' counts and shares take in part of that weight.", "The d shell of Y is wide enough to take in part of the neighbours' states, so its weight in the filled states and at the Fermi level can be too high.", "The remaining notes are on the crystal's structure and ground state.", "r²SCAN can give a metal moments that are too large, or that the real one lacks, and can choose the wrong order."], "values": {"filled_shells": {"Y 4d": {"electrons_per_atom": 2.2, "centre_eV": -2.43, "lower_mark_eV": -6.5, "upper_mark_eV": -0.5}, "Mn 3d": {"electrons_per_atom": 5.7, "centre_eV": -2.32, "lower_mark_eV": -4.5, "upper_mark_eV": -0.7}, "B 2p": {"electrons_per_atom": 2.7, "centre_eV": -3.19, "lower_mark_eV": -5.5, "upper_mark_eV": -1.2}}, "states_at_the_fermi_level_per_eV_per_atom": 0.58, "mean_states_per_eV_per_atom_in_ranges_from_the_fermi_level": {"−1.5 to 0 eV": 0.66, "−0.3 to 0 eV": 0.54, "0 to 0.3 eV": 0.42, "0 to 1.5 eV": 0.56}, "shares_at_the_fermi_level_percent": {"Mn 3d": 69, "Y 4d": 14, "B 2p": 8, "the rest": 9}, "states_at_the_fermi_level_per_eV_per_atom_of_its_element": {"Y 4d": 0.49, "Mn 3d": 0.8, "B 2p": 0.13}}, "structure": {"cell": {"a": 5.229, "c": 3.113}, "sites": [["Y", "1a", 0, 0, 0], ["Mn", "3g", 0.5, 0, 0.5], ["B", "2c", "1/3", "2/3", 0]], "relaxed_in": "r²SCAN", "starting_structure": "a calculated one from the Alexandria database"}, "ground_state": {"method": "r²SCAN", "program": "our DFT code", "energy_above_hull_meV_per_atom": 59, "magnetic_order": "ferromagnetic"}, "notes_on_the_results": {"notes": ["Within 1.5 eV of the Fermi level the density of states, per eV and atom and averaged over about 0.1 eV, is highest (1.18) at the lower end of that range. Within 1.5 eV of the Fermi level it is lowest (0.36) at +0.25 eV."]}, "run_times": {"this_property": ["Our DFT code, r²SCAN single point with density of states (6 atoms, 704 k-points, 4,725-point k-mesh for the density of states, spin-polarised): 17 s on 16 vCPUs (AMD EPYC)."]}}